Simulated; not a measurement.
{"formula": "Mg4MnSe5", "space_group": "C2/m", "property": "magnetic ground state among collinear orders", "method": {"name": "r²SCAN", "program": "dft", "known_error": "On insulators without a U in our tests, it told rightly whether a magnet has a net moment or is an antiferromagnet in 124 of 135, missed measured ordered moments by 0.4 μB on average, and gave an order to 9 of 22 that really have none. Its competing phases and elements may have used any of our builds. Put on one zero, their energies agreed within 0.13 meV per atom in nine of ten, but about one magnetic run in fifty ended in another state."}, "notes": ["The moments are spins alone, and a site's is that within a sphere whose radius is about 0.4 of its atom's shortest bond."], "caution": "Some of these results are doubtful; see the notes after them.", "structure": {"cell": {"a": 12.82, "b": 3.867, "c": 9.47, "beta": 119.5}, "sites": [["Mg", "4i", 0.2003, 0, 0.8001], ["Mg", "4i", 0.4003, 0, 0.6006], ["Mn", "2a", 0, 0, 0], ["Se", "2c", 0, 0, 0.5], ["Se", "4i", 0.1996, 0, 0.2994], ["Se", "4i", 0.4004, 0, 0.0995]], "relaxed_in": "r²SCAN", "starting_structure": "a calculated one from the Alexandria database"}, "values": {"magnetic_order": "antiferromagnetic", "kind_of_order_is_decided_in_this_method": true, "net_moment_μB_per_formula_unit": 0.0, "site_moments_μB": {"Mn": [4.45, -4.45]}, "list_of_orders": [{"order": "the ground state's order (spins opposed in all of the Mn–Mn pairs at 3.87 Å, half at 6.70 Å and half at 8.64 Å)", "energy_meV_per_magnetic_atom": -5.4}, {"order": "spins opposed in none of the Mn–Mn pairs at 3.87 Å, all at 6.70 Å and all at 8.64 Å", "energy_meV_per_magnetic_atom": -5.1}, {"order": "spins opposed in none of the Mn–Mn pairs at 3.87 Å, all at 6.70 Å and none at 8.64 Å", "energy_meV_per_magnetic_atom": -4.4}, {"order": "spins opposed in none of the Mn–Mn pairs at 3.87 Å, none at 6.70 Å and all at 8.64 Å", "energy_meV_per_magnetic_atom": -2.6}, {"order": "parallel spins", "energy_meV_per_magnetic_atom": 0}]}, "ground_state": {"method": "r²SCAN", "program": "dft", "energy_above_hull_meV_per_atom": 22}, "notes_on_the_results": {"notes": ["By their coarse meshes of k-points, the list's energies can be several meV off.", "Another structure of this formula, one built by analogy with a form of Zn₄MnSe₅, in space group Cm, lies 14 meV per atom below the crystal.", "Spins are opposed in all of the Mn–Mn pairs at 3.87 Å. The spins form alternating (1 1 −1) layers, 3.6 Å apart.", "This is the lowest state found from five collinear starts. The list's distances and energies, per Mn, are from rougher runs with fewer k-points, on the structure relaxed from parallel spins. With the full k-points, and relaxed only where that promised a gain, this state lies 4.7 meV per Mn below parallel spins. Relaxing this order promised next to no gain, so its structure is the one to which the parallel start relaxed.", "By our own fit to the orders' energies, the couplings compete. So a non-collinear order, which this search leaves out, may be lower.", "Without a U, the gap in r²SCAN of a compound with moments on an open d shell can be several times too narrow."]}}